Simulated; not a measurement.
{"formula": "LaAu8Bi3", "space_group": "R3m", "property": "Mössbauer parameters", "of": {"nucleus": "197Au"}, "method": {"name": "r²SCAN", "program": "dft", "known_error": "Those of linear gold(I) were 11 to 38% too small, and those of square-planar gold(III) up to 1.9 mm/s off, most of all where the measured one is near zero."}, "notes": ["Spin–orbit coupling is left out, which can move the gradients at and beside Au and Bi. In our tests it moved some heavy elements' by next to nothing, and Bi's in Bi₂Se₃ by over half."], "values": {"sites": {"Au1": {"isomer_shift_mm_per_s": null, "quadrupole_splitting_mm_per_s": -2.3, "Vzz_1e21_V_per_m2": -21.7, "asymmetry": 0, "Vzz_axis": "along c"}, "Au2": {"isomer_shift_mm_per_s": null, "quadrupole_splitting_mm_per_s": -2.67, "Vzz_1e21_V_per_m2": -25.2, "asymmetry": 0, "Vzz_axis": "along c"}, "Au3": {"isomer_shift_mm_per_s": null, "quadrupole_splitting_mm_per_s": -2.48, "Vzz_1e21_V_per_m2": -22.8, "asymmetry": 0.38, "Vzz_axis": "at 36° to its shortest bond (to Au)"}, "Au4": {"isomer_shift_mm_per_s": null, "quadrupole_splitting_mm_per_s": -2.61, "Vzz_1e21_V_per_m2": -24.2, "asymmetry": 0.31, "Vzz_axis": "at 34° to its shortest bond (to Au)"}}}, "structure": {"cell": {"a": 5.685, "c": 28.14}, "sites": [["La", "3a", 0, 0, 0], ["Au", "3a", 0, 0, 0.1875], ["Au", "3a", 0, 0, 0.687], ["Au", "9b", 0.1661, 0.8339, 0.2712], ["Au", "9b", 0.1674, 0.8326, 0.7702], ["Bi", "3a", 0, 0, 0.3799], ["Bi", "3a", 0, 0, 0.5025], ["Bi", "3a", 0, 0, 0.8712]], "relaxed_in": "r²SCAN", "starting_structure": "a calculated one from the Alexandria database"}, "ground_state": {"method": "r²SCAN", "program": "dft", "energy_above_hull_meV_per_atom": 51, "magnetic_order": "none"}, "notes_on_the_results": {"notes": ["The parameters are for atoms at rest. Velocities are for the γ ray of 77.3 keV. The splitting has the sign of eQVzz, for the ground level's tabulated quadrupole moment Q of +547 mb (Stone, IAEA, INDC(NDS)-0833, 2021). A site's number counts its element's sites in the structure's order.", "At Au1 the isomer shift comes out as +0.26 mm/s.", "At Au2 the isomer shift comes out as +1.85 mm/s.", "At Au3 the isomer shift comes out as +1.45 mm/s.", "At Au4 the isomer shift comes out as +0.81 mm/s.", "By Löwdin's projections in the DFT code, Au2's d orbitals hold 9.69 electrons, and dxy + dx²−y² − (dxz + dyz)/2 − dz² is 0.00, with z along the axis of Vzz; Au3's d orbitals hold 9.71 electrons, and dxy + dx²−y² − (dxz + dyz)/2 − dz² is +0.01, with z along the axis of Vzz; Au4's d orbitals hold 9.73 electrons, and dxy + dx²−y² − (dxz + dyz)/2 − dz² is +0.01, with z along the axis of Vzz. These counts move charge from anions to cations, so they compare only between sites with like neighbours, and to about 0.03 electron. A positive imbalance makes Vzz more positive, but uneven p orbitals, which aren't counted, often outweigh it.", "The isomer shift is against a source in Pt, from the density at the nucleus by a straight line that is fitted to the measured shifts of 12 sites. It misses those by nearly a fifth of their range, so the shift isn't given as a value.", "The remaining notes are on the crystal's structure and ground state.", "Spin–orbit coupling takes the ground state's density of states at the Fermi level from 0.23 to 0.30 per eV per atom."]}, "run_times": {"this_property": ["r²SCAN single point with electric field gradients (12 atoms, 864 k-points): 1.7 min on 4 vCPUs (Intel Xeon).", "r²SCAN single point with electric field gradients on a coarser k-mesh as a check (12 atoms, 392 k-points): 89 s on 4 vCPUs (Intel Xeon).", "r²SCAN single point (12 atoms, 392 k-points): 53 s on 4 vCPUs (AMD EPYC).", "Together these used 16 vCPU-minutes."]}}